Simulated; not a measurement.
{"formula": "La2CrGa6", "space_group": "Fm-3m", "property": "altermagnetism and spin splitting", "method": {"name": "r²SCAN", "program": "dft", "known_error": "Its classing of a given order agreed with a second analysis for all 137 antiferromagnets in our tests, so it is as sure as the calculated order and structure."}, "notes": ["In the calculated order, spins are opposed in half of the Cr–Cr pairs at 6.41 Å and in all at 9.07 Å. The real crystal's pattern can be another.", "The remaining notes are on the crystal's structure and ground state.", "r²SCAN puts the magnetic metals Cr, Fe and Co too low in energy beside many of their compounds, so one that has been made can seem unstable, most of all where that element is among its competing phases.", "r²SCAN can give a metal moments that are too large, or that the real one lacks, and can choose the wrong order."], "caution": "The crystal's structure or ground state is in some doubt; see the notes after the results.", "structure": {"cell": {"a": 9.067}, "sites": [["La", "8c", 0.25, 0.25, 0.25], ["Cr", "4a", 0, 0, 0], ["Ga", "24e", 0.2897, 0, 0]], "relaxed_in": "r²SCAN", "starting_structure": "a guess, made by putting other elements into a known structure and scaling its cell"}, "values": {"is_altermagnet": false, "largest_spin_moment_within_a_sphere_μB": 3.14}, "ground_state": {"method": "r²SCAN", "program": "dft", "energy_above_hull_meV_per_atom": 18, "magnetic_order": "antiferromagnetic"}, "notes_on_the_results": {"notes": ["It isn't an altermagnet, since a translation takes one spin's atoms to the other's, which makes the two spins' bands the same at every k-point. None of the orders that were searched is one.", "The remaining notes are on the crystal's structure and ground state.", "In its magnetic order, a distortion strains the crystal by up to 0.5% and shifts atoms by up to 0.02 Å, which is averaged out in the structure that is given."]}}